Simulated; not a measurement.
{"formula": "KCoF3", "space_group": "Pm-3m", "property": "the elastic constants, and the bulk, shear and Young's moduli", "method": {"name": "small strains, starting from the crystal as relaxed in r²SCAN+rVV10", "program": "our DFT code", "run_in": "r²SCAN+rVV10", "as_run": ["Our DFT code strained the relaxed crystal, in r²SCAN+rVV10."], "in_general": "The cell is strained slightly along each independent direction, its atoms are relaxed, and the elastic constants are read from the stresses, in the ground state's own method and magnetic order. The moduli are Hill's means for a dense polycrystal at 0 K. They say how a perfect crystal gives at first, and nothing of when it yields or breaks. Our DFT code, VASP or ABINIT gives the forces and stresses, and our own scripts fit the constants to them. Outside our DFT code they also relax the atoms, and they correct VASP's stress for its cutoff."}, "notes": ["Our DFT code strained the relaxed crystal, in r²SCAN+rVV10."], "structure": {"cell": {"a": 4.032}, "sites": [["K", "1a", 0, 0, 0], ["Co", "1b", 0.5, 0.5, 0.5], ["F", "3c", 0, 0.5, 0.5]], "relaxed_in": "r²SCAN+rVV10", "starting_structure": "a measured one from the Crystallography Open Database"}, "values": {"bulk_modulus_in_GPa": null, "shear_modulus_in_GPa": null, "Young's_modulus_in_GPa": null}, "notes_on_the_results": {"notes": ["Stiffness: no result. This state's structure is not its own minimum, so it has no elastic constants."]}}